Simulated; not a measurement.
{"formula": "Tl2SeO4", "space_group": "Pnma", "property": "the elastic constants, and the bulk, shear and Young's moduli, in a hybrid", "method": {"name": "small strains in a hybrid, starting from the crystal as relaxed in r²SCAN0", "program": "dft", "run_in": "r²SCAN0", "as_run": ["The DFT code strained the relaxed crystal in r²SCAN0. Its stresses are corrected for a coarse k-mesh by runs of r²SCAN."], "by_quantity": ["bulk modulus: r²SCAN0, Hill's mean"], "in_general": "The crystal is strained slightly along each independent direction, in the hybrid that relaxed it and its own magnetic order. Each cell's atoms are relaxed on a coarse k-mesh, and r²SCAN's change of stress on a fine one corrects for that, except in a magnetic or correlated insulator, or where a strain nearly closes r²SCAN's gap. The moduli are Hill's means at 0 K. The DFT code relaxes the crystal and each strained cell's atoms, and gives the stresses. Our own scripts combine them and fit the constants."}, "notes": ["The DFT code strained the relaxed crystal in r²SCAN0. Its stresses are corrected for a coarse k-mesh by runs of r²SCAN."], "structure": {"cell": {"a": 8.135, "b": 5.841, "c": 11.278}, "sites": [["Tl", "4c", 0.0055, 0.25, 0.2305], ["Tl", "4c", 0.3215, 0.25, 0.928], ["Se", "4c", 0.3118, 0.25, 0.5719], ["O", "4c", 0.2683, 0.25, 0.4302], ["O", "4c", 0.5092, 0.25, 0.5947], ["O", "8d", 0.2319, 0.019, 0.6295]], "relaxed_in": "r²SCAN0", "starting_structure": "a measured one from the Crystallography Open Database"}, "values": {"bulk_modulus_in_GPa": 21, "shear_modulus_in_GPa": 6, "Young's_modulus_in_GPa": 16}, "notes_on_the_results": {"notes": ["Elastic constants in GPa (atoms relaxed under strains of about 1%, x along a and y in the plane of a and b): C₁₁ = 22.5, C₁₂ = 17.2, C₁₃ = 15.7, C₂₂ = 42.2, C₂₃ = 19.1, C₃₃ = 25.6, C₄₄ = 4.2, C₅₅ = 7.0, C₆₆ = 7.7.", "A polycrystal, by Hill's mean: bulk modulus 20.6 GPa, shear modulus 6.0 GPa, Young's modulus 16.4 GPa, Poisson's ratio 0.37.", "Held at r²SCAN0's lattice and not its own, and with its atoms relaxed, r²SCAN gives a bulk modulus of 20.8 GPa and a shear modulus of 6.7 GPa."]}, "run_times": {"this_calculation": ["r²SCAN relaxation in a fixed cell for the elastic constants, 7 runs (28 atoms, 36 k-points): from 23 s (7 steps) to 40 s (8 steps) on 16 vCPUs, summing to 3.5 min.", "r²SCAN0 relaxation in a fixed cell for the elastic constants, 6 runs (28 atoms, 8 k-points): from 54 s to 2.3 min (both of those: 5 steps) on 16 vCPUs, summing to 7.5 min.", "r²SCAN single point for the elastic constants, 6 runs (28 atoms, 8 k-points): 13 to 17 s each on 4 vCPUs (Intel Xeon), summing to 88 s.", "r²SCAN single point for the elastic constants, 6 runs (28 atoms, 36 k-points): 6 to 22 s each on 16 vCPUs, summing to 58 s.", "Together these used 3.3 vCPU-hours."]}}